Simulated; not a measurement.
{"formula": "Bi2MgMnS4Br2", "space_group": "C2/m", "property": "refractive index and optical absorption", "method": {"name": "r²SCAN by independent particles, moved to HSE06's gap, without excitons, local fields, phonons or spin–orbit coupling", "program": "dft", "known_error": "We have no test on magnets, and in our tests on 54 other crystals with direct gaps over 1.2 eV, it missed the refractive index measured below the gap by 3% on average."}, "notes": ["In a magnet one shift for all transitions is crude, and those within an ion's own shell, which colour many such crystals, are missing. If p, d or f levels of Bi form a band edge, spin–orbit coupling mixes them, which can brighten a weak or forbidden transition, though not one that parity forbids, and can shrink the spread between polarisations.", "The onsets share the error of HSE06's gap. In our tests on 44 magnetic insulators of 3d metals, HSE06 missed the measured gap, mostly an edge of absorption, by 0.7 eV on average, and was usually too wide.", "The remaining notes are on the crystal's structure and ground state.", "A non-collinear magnetic order, of which none was calculated, may be lower.", "Without spin–orbit coupling, the gap in r²SCAN of a compound of Pb, Bi or Po can be far wider than the real one, as it is in PbTe and Bi₂Te₃.", "With spin–orbit coupling a gap in r²SCAN is usually too narrow, so it needn't be nearer the real one than the gap without.", "r²SCAN can choose the wrong magnetic order, or give one to a crystal that really has none."], "caution": "Some of these results are doubtful; see the notes after them.", "structure": {"cell": {"a": 12.723, "b": 3.932, "c": 9.565, "beta": 91.51}, "sites": [["Bi", "4i", 0.2871, 0, 0.6958], ["Mg", "2a", 0, 0, 0], ["Mn", "2c", 0, 0, 0.5], ["S", "4i", 0.0715, 0, 0.2574], ["S", "4i", 0.3629, 0, 0.4463], ["Br", "4i", 0.3662, 0, 0.0624]], "relaxed_in": "r²SCAN", "starting_structure": "a calculated one from the Open Quantum Materials Database"}, "values": {"refractive_index_at_long_wavelengths": 2.66, "electronic_permittivity": 7.05, "refractive_index_at_589_nm": 2.88, "refractive_index_at_589_nm_by_polarisation": {"at 23° from c": 2.66, "at 25° from a": 2.95, "along b": 3.01}, "birefringence_at_long_wavelengths": 0.257, "birefringence_at_589_nm": 0.354, "abbe_number": null, "onset_of_direct_absorption_at_1_per_μm_eV": 2.82, "onset_above_band_gap_eV": 0.33, "onset_of_direct_absorption_at_10_per_μm_eV": 3.23, "direct_absorption_at_589_nm_per_μm": 0, "efficiency_of_an_ideal_solar_cell_0.5_μm_thick_by_direct_absorption_percent": 6.4}, "ground_state": {"method": "r²SCAN", "program": "dft", "energy_above_hull_meV_per_atom": 0, "magnetic_order": "antiferromagnetic"}, "notes_on_the_results": {"notes": ["Every transition is moved up by 0.71 eV, which makes the least direct gap 2.53 eV, as in HSE06. The band gap in HSE06 is 2.49 eV, and without phonons nothing is absorbed between the two.", "The transition across r²SCAN's least direct gap is forbidden or nearly so: its Kane energy 2|p|²/m is under 0.01 eV. The first transition at that point whose mean Kane energy is 1 eV or more lies 0.73 eV higher.", "Some polarisation reaches 1 per μm at 2.77 eV, and at 2.98 eV all of them do, a spread of 0.21 eV. The first polarisation lies at 37° from a and the last at 31° from c, 81° apart.", "Up to 10 eV, the mean ε₂, smoothed by 0.1 eV, has a peak of 14 at 5.2 eV.", "The mean index rises by 0.2163 from 656 to 486 nm, for an Abbe number of 8.7, which doesn't count, since the crystal absorbs at or near those wavelengths.", "Sunlight (AM1.5G) offers 6.4 mA/cm² above the band gap of 2.49 eV, of which a film 500 nm thick on a mirror, with no reflection at its front, absorbs 3.2. With only the radiative loss of a perfect absorber with that gap, a film's efficiency would be 6.4%.", "Spin–orbit coupling, which is left out, narrows the band gap by an estimated 0.54 eV, and may move the onsets by as much. The absorption at 589 nm could then be much stronger. A solar cell's efficiency could be far from this one."]}, "run_times": {"this_property": ["HSE06 single point with band energies (20 atoms, 18 k-points, bands at 9 k-points, spin-polarised): 90 s on 16 vCPUs (Intel Xeon).", "r²SCAN single point with independent-particle optics (20 atoms, 96 k-points, 191 bands, k·p interpolation between the k-points, spin-polarised): 4.2 min on 16 vCPUs (Intel Xeon).", "r²SCAN single point with independent-particle optics (20 atoms, 96 k-points, 1 k-point for the optics, 45 empty bands, spin-polarised): 75 s on 16 vCPUs (Intel Xeon).", "Together these used 1.9 vCPU-hours."]}}